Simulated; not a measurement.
{"material": "amorphous Ti₃₈Ba₃₁Nb₃₁ oxide", "nominal_atomic_percent": {"Ba": 10.9, "Nb": 10.9, "O": 64.85, "Ti": 13.36}, "how_its_cells_were_made": "The learned potential PET-MAD-S 1.6 cooled 6 melts of about 100 atoms (starting temperature 3700 to 4400 K) at 81 to 96 K/ps, with its pressure corrected to DFT's, to 45% of their starting temperature, and then to 300 K in a few ps. VASP, in r²SCAN+rVV10 without spin, then relaxed each glass's atoms and volume at 0 K. Springs kept the hot anions from pairing. So fast a quench leaves more disorder than a real glass has, and the composition may really crystallise or unmix.", "cells": 6, "density": {"method": "The volume that VASP's r²SCAN+rVV10 gave after the learned potential's quench.", "known_error": "It was 4% from the measured density (root mean square) in 45 oxide glasses and dense films.", "g_per_cm3": 4.59}, "thermal_conductivity": {"method": "Calculated by the harmonic theory of Allen and Feldman, in r²SCAN+rVV10 without spin, by our plane-wave PAW DFT code. That relaxed each cell's atoms again at its volume, to 0.003 eV/Å, and found its force constants by perturbation theory, at 500 eV and Γ. They were interpolated to 4×4×4 wavevectors, with the long-ranged forces of the Born charges. A mode's diffusivity sums its couplings to the others by the heat flux, and we gave that sum's delta function a Gaussian's standard deviation of 0.96 to 1 meV, which is four spacings of the lower half of the modes. The modes have Bose–Einstein statistics, and the structure is frozen at every temperature. Anharmonicity, the long free paths of sound waves, any electrons' heat and a film's interfaces are left out.", "known_error": "It usually reads low, and it failed its check on films. For about 55 bulk oxide glasses at room temperature, it gave a median 0.8 of the measured value, and 0.65 to 1.1 for eight in ten. About a quarter of those were measured as diffusivities, which we multiplied by our own heat capacities. For 19 oxide and nitride films the median was 0.8 too, but that range was 0.5 to 1.6, and it predicted the changes between one laboratory's films no better than assuming none. In–Zn and In–Ga–Zn oxides read 0.45 to 0.75, and no oxide of Hf or Zr could be checked. Other temperatures are nearly unchecked, and the cold values can be much lower still, as Si₃N₄'s was at 100 K.", "numerical_tests": "In tests on three to fourteen oxide cells each, other k-points, a higher cutoff or HSE06 moved the value at 300 K by under 2%. Twice the atoms moved Al₂O₃'s by 2%, and SiO₂'s by −1 ± 8%. VASP's force constants, with our own sum, agreed within 3% in two cells.", "cautions": ["Some of these results are doubtful; see the notes after them."], "at_300_k_w_per_m_k": 0.602, "its_standard_error_over_the_cells": 0.01, "by_cell_at_300_k_w_per_m_k": {"1": 0.58, "2": 0.654, "3": 0.64, "4": 0.563, "5": 0.59, "6": 0.585}, "thermal_diffusivity_at_300_k_mm2_per_s": 0.29, "by_temperature_w_per_m_k": {"100 K": 0.327, "150 K": 0.431, "200 K": 0.506, "250 K": 0.561, "300 K": 0.602, "400 K": 0.655, "500 K": 0.685, "600 K": 0.704}, "notes_on_the_results": {"cautions": ["In cells 2 and 6, some interpolated modes away from Γ are imaginary, and are left out."]}}, "minimum_thermal_conductivity": {"method": "Cahill and Pohl's formula, for comparison, with the speeds of sound from Voigt's averages of VASP's r²SCAN+rVV10 elastic constants. For those a learned potential proposed how the ions follow a strain.", "known_error": "For about 75 oxides and nitrides, the value at 300 K was a median 1.0 times the measured one, and 0.7 to 1.6 for eight in ten. Such cells' Young's moduli average about a fifth under the measured ones, so the speeds are probably a tenth low.", "longitudinal_and_transverse_speeds_km_per_s": [4.39, 2.24], "at_300_k_w_per_m_k": 0.75, "at_high_temperature_w_per_m_k": 0.81}, "thermodynamics": {"method": "Our harmonic sums over the same r²SCAN+rVV10 modes of our DFT code, at constant volume.", "known_error": "They weren't checked against measurements. They leave out anharmonicity, expansion, the glass transition and the configurational entropy.", "heat_capacity_j_per_g_k": {"100 K": 0.208, "150 K": 0.297, "200 K": 0.365, "250 K": 0.415, "300 K": 0.453, "400 K": 0.502, "500 K": 0.53, "600 K": 0.548}, "vibrational_entropy_at_300_k_j_per_k_and_mole_of_atoms": 22.0, "zero_point_energy_mev_per_atom": 66.6}, "vibrations": {"method": "Our sums over the same harmonic r²SCAN+rVV10 modes and Allen–Feldman diffusivities of our DFT code, with the cells pooled. A participation ratio is 1 where all atoms share a mode's energy equally.", "known_error": "They weren't checked against measurements. In four cells of various glasses, VASP's wavenumbers agreed within about 5 cm⁻¹ (root mean square). So small a cell describes the lowest band poorly, and overstates a localised mode's participation ratio.", "columns": ["per cent of the modes", "their mean diffusivity in mm²/s", "per cent of the conductivity at 300 K", "their mean participation ratio at Γ", "per cent of the infrared intensity at Γ, by the Born charges of every cell"], "by_wavenumber_per_cm": {"0 to 50": [3.5, 0.623, 9.8, 0.15, 0.3], "50 to 100": [10.1, 0.4, 18.0, 0.19, 1.2], "100 to 150": [9.3, 0.328, 13.3, 0.36, 2.0], "150 to 200": [8.9, 0.265, 10.0, 0.43, 3.1], "200 to 250": [8.8, 0.248, 9.0, 0.41, 4.2], "250 to 300": [8.5, 0.259, 8.6, 0.39, 6.7], "300 to 350": [7.2, 0.251, 6.8, 0.37, 7.4], "350 to 400": [6.6, 0.233, 5.4, 0.34, 7.0], "400 to 450": [5.7, 0.192, 3.6, 0.27, 6.3], "450 to 500": [4.7, 0.202, 2.9, 0.24, 8.9], "500 to 550": [4.2, 0.225, 2.6, 0.23, 8.6], "550 to 600": [3.8, 0.224, 2.1, 0.2, 9.2], "600 to 650": [3.7, 0.229, 1.9, 0.21, 8.1], "650 to 700": [3.1, 0.267, 1.7, 0.24, 10.8], "700 to 750": [2.6, 0.315, 1.5, 0.21, 7.4], "750 to 800": [2.7, 0.289, 1.2, 0.23, 3.6], "800 to 850": [3.0, 0.211, 0.9, 0.15, 2.8], "850 to 900": [3.0, 0.172, 0.6, 0.14, 2.0], "900 to 950": [0.6, 0.066, 0.0, 0.07, 0.4]}}, "dielectric_response": {"method": "Perturbation theory in r²SCAN+rVV10 by our DFT code, on a shifted 2×2×2 mesh, with the ions' part from the harmonic modes at Γ. One soft mode can dominate that part in a cell, so these are medians over every cell.", "known_error": "These weren't themselves checked against measurements. In 356 oxide cells both constants were a median 2% above those of a method in VASP, whose static constant erred by about 25% against measured oxides. That one was 1.6 to 1.8 times too high for five of nine films with much La or Zr, and only 0.4 to 0.6 of the four highest measured constants, those of Nb₂O₅, SrTa₂O₆, LaLuO₃ and a bismuth borate.", "electronic_dielectric_constant": 4.03, "static_dielectric_constant": 18.9, "mean_born_charges_e": {"Ba": 2.91, "Nb": 5.32, "O": -2.32, "Ti": 4.47}}, "run_times": ["r²SCAN+rVV10 relaxation, perturbation theory with a field and Allen–Feldman sums in our DFT code, 6 runs (96 to 103 atoms): 572 to 908 s each on 16 vCPUs (AMD EPYC)."]}